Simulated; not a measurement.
{"formula": "Cs3MnH5", "space_group": "I4/mcm", "property": "altermagnetism and spin splitting", "method": {"name": "r²SCAN", "program": "dft", "known_error": "Its classing of a given order agreed with a second analysis for all 137 antiferromagnets in our tests, so it is as sure as the calculated order and structure."}, "notes": ["In the calculated order, spins are opposed in all of the Mn–Mn pairs at 5.89 Å and in none at 6.28 Å. The real crystal's pattern can be another.", "The remaining notes are on the crystal's structure and ground state.", "r²SCAN can choose the wrong magnetic order, or give one to a crystal that really has none."], "caution": "The crystal's structure or ground state is in some doubt; see the notes after the results.", "structure": {"cell": {"a": 8.33, "c": 12.57}, "sites": [["Cs", "4a", 0, 0, 0.25], ["Cs", "8h", 0.1806, 0.6806, 0], ["Mn", "4b", 0, 0.5, 0.25], ["H", "4c", 0, 0, 0], ["H", "16l", 0.1202, 0.6202, 0.3346]], "relaxed_in": "r²SCAN", "starting_structure": "a calculated one from the Materials Project"}, "values": {"is_altermagnet": false, "largest_spin_moment_within_a_sphere_μB": 3.44}, "ground_state": {"method": "r²SCAN", "program": "dft", "energy_above_hull_meV_per_atom": 0, "magnetic_order": "antiferromagnetic"}, "notes_on_the_results": {"notes": ["It isn't an altermagnet, since a translation takes one spin's atoms to the other's, which makes the two spins' bands the same at every k-point. None of the orders that were searched is one.", "The remaining notes are on the crystal's structure and ground state.", "Without a U, the gap in r²SCAN of a compound with moments on an open d shell can be several times too narrow."]}}